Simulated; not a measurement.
{"title": "NH₂(g) + H* → NH₃(g), at a surface Si atom on H-covered 4H-SiC(11-20)", "sort": "abstraction by a radical", "process": "epitaxy on 4H-SiC from the vapour, or its doping, pretreatment or contamination", "equation": "NH₂(g) + H* → NH₃(g)", "surface": "H-covered 4H-SiC(11-20): the unreconstructed a-plane. Each dangling bond bears H. The site is a surface Si atom. In the equation, * marks a group on the surface.", "molecules": ["the amino radical"], "series": [{"series": "abstraction by a radical, as the reaction changes (crystal: 4H-SiC; face: (11-20); cover of the other sites: H; at a surface Si atom)", "what_changes": "the reaction", "here": "NH₂(g) + H* → NH₃(g)"}, {"series": "abstraction by a radical, as the face changes (reaction: NH₂(g) + H* → NH₃(g); crystal: 4H-SiC; cover of the other sites: H)", "what_changes": "the face", "here": "(11-20), at a surface Si atom"}], "method": {"slab": "The slab has 5 atomic layers, and was built at the bulk's r²SCAN+rVV10 lattice constants. Its lowest layer is held, as is the underside's ending of H. The top's reconstruction and cover were chosen, and weren't tested against others. For this record DFT relaxed all but the 32 held atoms of the slab's 112 (Si₄₀C₄₀H₃₂), in a periodic cell of 10.65 by 10.07 Å at 90° (1.07 nm²) that is 25 Å high.", "dft": "Plane-wave PAW DFT in our DFT code, with a cutoff of 510 eV (around which the plane waves fade out), a 2×2 mesh of k-points shifted from Γ by 0.5 and 0.5 of a step, Gaussian smearing of 0.02 eV and a dipole correction. Each gas is one molecule in a box, at the same cutoff. Structures were converged on r²SCAN+rVV10's own forces, to 0.03 eV/Å unless a doubt says otherwise, by our optimiser, in which a learned potential only chooses the next point. Each energy is then a single point with a search for lower electronic states, magnetic ones included. The values in HSE06-D3(BJ), rev-vdW-DF2, RPBE and ωB97M-V are such single points on r²SCAN+rVV10's structures, and not those methods' own minima or saddles. RPBE has no dispersion term, so can put a state that dispersion binds, as it does a large adsorbed molecule, far too high.", "search": "Paths were searched with the potential PET-MAD (PET-MAD-S 1.6, learned from r²SCAN without spin), with D3(BJ) added. From 1 choice of reacting atoms it relaxed 106 poses with the bonds half made, tried to climb from 16 of them to saddles, and drove the bonds from 10 other starts, and found 10 paths, repeats included. 2 of the lowest paths were then tried in DFT. The record gives one that runs downhill from the gas if there is one, and otherwise the lowest, preferring those without side reactions. A lower path, or another reaction altogether, may exist. Any barrier between the gas and the path's start wasn't searched for in DFT.", "clusters": "A value “on a cluster” is the slab's in ωB97M-V, plus the named method's less ωB97M-V's on C3H12NSi, which is cut from each structure around the reacting atoms, with H on its 7 cut bonds. A gas is its own cluster. Those runs are our DFT code's, all-electron and scalar-relativistic, with the functionals in x2c-TZVPPall with added diffuse functions, and with no counterpoise correction. CCSD(T) is on restricted Hartree–Fock orbitals, with a frozen core and frozen natural orbitals, in x2c-TZVPPall, and MP2 adds the step to x2c-QZVPPall with diffuse functions, without extrapolating. Whatever the cluster leaves out, such as most of a molecule's binding by dispersion, stays the hybrid's. As a test of the cut, the change from r²SCAN+rVV10 to ωB97M-V in the reaction energy differs by 0.03 eV between cluster and slab, or 3% of that value.", "zero_point_terms": "They are harmonic, from the vibrations of 10 atoms at and around the reacting bonds, with all the others held. Each is for r²SCAN+rVV10's own states, and needn't suit a method whose value is between others.", "warnings": "The optimiser's points go through the program's interface for dynamics, which can warn of a trajectory's energy whenever the search jumps to an unrelated structure. A real change of electronic state at a given structure shows against its single point, and is then listed as a doubt."}, "known_errors": ["This sort of step missed our check against measurements. Against 3 measured activation energies for an H atom to take hydrogen from silicon or diamond, with zero-point terms added and the lowest of our mechanisms for each, r²SCAN+rVV10 was off by 0.15 eV on average (131% of their mean size), and too low in each. Most of that error is diamond's, as silicon has almost no barrier.", "In 94 random steps of this kind, a second search with two to four times the tries found a path more than 0.1 eV lower, or one with no barrier, in 6, where barriers averaged 1.0 eV. Six slower ones hadn't ended, and neither search can find a mechanism that wasn't among its routes.", "On our structures, mostly of non-metals, VASP's single points repeated 133 of r²SCAN+rVV10's barriers to 0.008 eV on average (1% of their mean size), and 159 reaction energies to 0.012 eV (1%). A finer k-mesh moved such values by under 0.01 eV on average (under 1%), and by 0.17 eV at most.", "Energies are electronic ones, extrapolated to no smearing, with no zero-point, thermal or entropy terms and no spin–orbit coupling. They hold for this slab and coverage, and the slab's size wasn't varied for this case."], "reacting_bonds": {"site_and_mechanism": "the radical bonds to the H atom", "bonds_to_form": ["N113–H111"], "bonds_to_break": ["Si9–H111"]}, "outcome": "No barrier was found along this path. DFT followed it downhill to the reacted state. It starts 0.21 eV below the reactants apart, with the gas's nearest atom 2.1 Å from one of the surface's. That took a rough scan of the bonds' lengths out of a shallow minimum, which rose by no more than 0.01 eV. The path's largest rise is from the path's end to the products apart.", "values": [{"quantity": "barrier from the path's start to its end", "definition": "No saddle was found, in r²SCAN+rVV10. The other methods didn't test that.", "eV": {"r²SCAN+rVV10": 0.0}}, {"quantity": "largest rise", "definition": "Each method's own largest rise from one state to a later one, between the reactants and the products, among the states that it calculated. In r²SCAN+rVV10 it's from the path's end to the products apart.", "eV": {"r²SCAN+rVV10": 0.21, "CCSD(T) on a cluster": 0.22, "HSE06-D3(BJ)": 0.23, "rev-vdW-DF2": 0.21, "RPBE": 0.0, "ωB97M-V": 0.22}, "agreement": "The slab's 4 methods with dispersion span 0.02 eV, or 10% of r²SCAN+rVV10's value.", "zero_point_term_to_add_eV": {"r²SCAN+rVV10": -0.04}}, {"quantity": "adsorption energy", "definition": "The energy of the path's start less that of the reactants apart. It's negative where the gas binds, before it reacts. Only places near the reacting sites were searched.", "eV": {"r²SCAN+rVV10": -0.21, "CCSD(T) on a cluster": -0.15, "HSE06-D3(BJ)": -0.2, "rev-vdW-DF2": -0.26, "RPBE": 0.0, "ωB97M-V": -0.17}, "agreement": "The slab's 4 methods with dispersion agree on the sign, and span 0.09 eV, or 43% of r²SCAN+rVV10's value.", "zero_point_term_to_add_eV": {"r²SCAN+rVV10": 0.06}}, {"quantity": "reaction energy", "definition": "The energy of the products apart less that of the reactants apart. It's negative where the step releases energy. The surface after was relaxed from this path's end, and may not be in its lowest form.", "eV": {"r²SCAN+rVV10": -0.91, "CCSD(T) on a cluster": -0.84, "HSE06-D3(BJ)": -0.92, "rev-vdW-DF2": -1.05, "RPBE": -1.06, "ωB97M-V": -0.82}, "agreement": "The slab's 4 methods with dispersion agree on the sign, and span 0.23 eV, or 25% of r²SCAN+rVV10's value. RPBE, without dispersion, has the same sign as r²SCAN+rVV10.", "zero_point_term_to_add_eV": {"r²SCAN+rVV10": 0.17}}, {"quantity": "reaction energy before anything leaves", "definition": "The energy of the path's end less that of the reactants apart.", "eV": {"r²SCAN+rVV10": -1.12, "CCSD(T) on a cluster": -1.06, "HSE06-D3(BJ)": -1.15, "rev-vdW-DF2": -1.26, "RPBE": -1.04, "ωB97M-V": -1.03}, "agreement": "The slab's 4 methods with dispersion agree on the sign, and span 0.23 eV, or 21% of r²SCAN+rVV10's value. RPBE, without dispersion, has the same sign as r²SCAN+rVV10.", "zero_point_term_to_add_eV": {"r²SCAN+rVV10": 0.21}}, {"quantity": "desorption energy of what leaves", "definition": "The energy of the products apart less that of the path's end. It includes the surface's relaxation afterwards, and no barrier to it was searched for.", "eV": {"r²SCAN+rVV10": 0.21, "CCSD(T) on a cluster": 0.22, "HSE06-D3(BJ)": 0.23, "rev-vdW-DF2": 0.21, "RPBE": -0.02, "ωB97M-V": 0.22}, "agreement": "The slab's 4 methods with dispersion agree on the sign, and span 0.02 eV, or 10% of r²SCAN+rVV10's value.", "zero_point_term_to_add_eV": {"r²SCAN+rVV10": -0.04}}], "states": {"about": "All of these are r²SCAN+rVV10's, unless a key names another method. An atom's number is its place in the cell, and a bonded neighbour is any atom within about 1.3 times the sum of the covalent radii, which at a saddle can be a mere contact. Energies count from the surface before the step, with any arriving gas far away. Stiff vibrations are the harmonic ones above 1300 cm⁻¹, of the atoms around the reacting bonds alone. Atoms' moments are Hirshfeld's. A slab's gap and edges are those of the whole thin slab at its k-points, surface states and underside included, so they aren't the material's own. Those points omit Γ, so they can overstate even the slab's gap, and serve only to compare states. Where a molecule has no bound empty level, its LUMO is a state of its box. The dipole is the whole cell's, and is positive where its positive end is on top.", "in_order": [{"state": "the surface before the step", "is": "a minimum", "lengths_Å": {"Si9–H111": 1.49}, "stiff_vibrations_per_cm": [2159, 3022, 3038], "bonded_neighbours_Å": {"Si9": "H111 1.49, C8 1.87, C11 1.87, C23 1.88", "H111": "Si9 1.49"}, "bader_charges_e": {"Si9": 2.88, "H111": -0.71}, "gap_eV": {"r²SCAN+rVV10": 3.95, "HSE06-D3(BJ)": 4.53}, "band_edges_from_the_vacuum_eV": {"r²SCAN+rVV10": {"highest_filled": -5.6, "lowest_empty": -1.65}, "HSE06-D3(BJ)": {"highest_filled": -5.99, "lowest_empty": -1.46}}, "dipole_e_Å": 0.0}, {"state": "the arriving gas", "is": "a molecule of NH₂", "stiff_vibrations_per_cm": [1534, 3362, 3455], "bonded_neighbours_Å": {"N113": "H115 1.03, H114 1.03"}, "bader_charges_e": {"N113": -0.67}, "moments_muB": {"molecule": 1.0, "N113": 0.9}, "homo_lumo_gap_eV": {"r²SCAN+rVV10": 3.94, "HSE06-D3(BJ)": 5.17}}, {"state": "the path's start", "is": "a minimum", "energy_eV": -0.21, "lengths_Å": {"N113–H111": 2.09, "Si9–H111": 1.51}, "stiff_vibrations_per_cm": [1533, 1996, 3019, 3038, 3359, 3452], "bonded_neighbours_Å": {"Si9": "H111 1.51, C8 1.86, C11 1.87, C23 1.87", "H111": "Si9 1.51", "N113": "H115 1.03, H114 1.03"}, "bader_charges_e": {"Si9": 2.86, "H111": -0.66, "N113": -0.73, "sum over the atoms from the gas": -0.05}, "moments_muB": {"cell": 1.0, "N113": 0.81}, "gap_eV": {"r²SCAN+rVV10": 1.93, "HSE06-D3(BJ)": 2.67}, "dipole_e_Å": 0.12}, {"state": "the path's end", "is": "a minimum", "energy_eV": -1.12, "lengths_Å": {"N113–H111": 1.02, "Si9–H111": 2.96}, "stiff_vibrations_per_cm": [1659, 1665, 3028, 3033, 3416, 3538, 3581], "bonded_neighbours_Å": {"Si9": "C8 1.87, C11 1.87, C23 1.88", "H111": "N113 1.02", "N113": "H115 1.01, H114 1.01, H111 1.02"}, "bader_charges_e": {"Si9": 2.16, "H111": 0.35, "N113": -1.07}, "moments_muB": {"cell": 1.0, "Si9": 0.55}, "gap_eV": {"r²SCAN+rVV10": 1.87, "HSE06-D3(BJ)": 2.29}, "dipole_e_Å": 0.18}, {"state": "the surface after the step", "is": "a minimum", "stiff_vibrations_per_cm": [3029, 3034], "bonded_neighbours_Å": {"Si9": "C8 1.87, C11 1.88, C23 1.88"}, "bader_charges_e": {"Si9": 2.15}, "moments_muB": {"cell": 1.0, "Si9": 0.6}, "gap_eV": {"r²SCAN+rVV10": 1.9, "HSE06-D3(BJ)": 2.34}, "band_edges_from_the_vacuum_eV": {"r²SCAN+rVV10": {"highest_filled": -4.56, "lowest_empty": -2.66}, "HSE06-D3(BJ)": {"highest_filled": -4.84, "lowest_empty": -2.5}}, "dipole_e_Å": -0.01}, {"state": "the leaving gas", "is": "a molecule of NH₃", "lengths_Å": {"N113–H111": 1.01}, "stiff_vibrations_per_cm": [1670, 1670, 3471, 3594, 3595], "bonded_neighbours_Å": {"H111": "N113 1.01", "N113": "H114 1.01, H111 1.01, H115 1.01"}, "bader_charges_e": {"H111": 0.35, "N113": -1.05}, "homo_lumo_gap_eV": {"r²SCAN+rVV10": 6.23, "HSE06-D3(BJ)": 6.76}}]}, "structures": {"about": "Positions in Å of the reacting groups and the atoms that hold them, with the vacuum along +z. The slab is periodic in its plane, so two bonded atoms may be printed a cell apart. The minima and saddles are r²SCAN+rVV10's.", "the path's start": "C8 6.19 4.39 13.31; Si9 4.45 5.05 13.33; C11 4.46 6.92 13.32; C23 3.55 4.40 11.81; H111 3.75 4.58 14.58; N113 2.86 3.73 16.27; H114 3.79 3.40 16.55; H115 2.82 4.67 16.68", "the path's end": "C8 6.19 4.39 13.32; Si9 4.45 5.06 13.32; C11 4.45 6.93 13.32; C23 3.55 4.40 11.81; H111 3.22 4.20 15.87; N113 2.51 3.67 16.37; H114 3.01 3.03 16.98; H115 2.03 4.32 16.98"}, "run_times": ["relaxations with the learned potential PET-MAD and D3(BJ) (112 atoms): 26 s on 8 vCPUs (AMD EPYC).", "search for the step's paths with the learned potential PET-MAD and D3(BJ) (115 atoms): 1,762 s on 16 vCPUs (AMD EPYC).", "r²SCAN+rVV10 relaxation in our DFT code, with the learned potential PET-MAD choosing the steps, 2 runs (111 to 112 atoms): 39 to 148 s each on 16 vCPUs (AMD EPYC).", "r²SCAN+rVV10 single point in our DFT code, with a search for lower electronic states, 4 runs (111 to 115 atoms): 84 to 243 s each on 16 vCPUs (AMD EPYC, Intel Xeon).", "r²SCAN+rVV10 relaxation of a molecule in our DFT code, with the learned potential PET-MAD choosing the steps, 2 runs (3 to 4 atoms): 49 to 79 s each on 8 vCPUs (Intel Xeon).", "r²SCAN+rVV10 single point of a molecule in our DFT code, with a search for lower electronic states, 2 runs (3 to 4 atoms): 37 to 54 s each on 8 vCPUs (Intel Xeon).", "r²SCAN+rVV10 search for saddles and their ends in our DFT code, with the learned potential PET-MAD choosing the steps (115 atoms): 18,648 s on 16 vCPUs (Intel Xeon).", "rev-vdW-DF2 single point of a molecule in our DFT code, with a search for lower electronic states, 2 runs (3 to 4 atoms): 15 to 22 s each on 8 vCPUs (AMD EPYC).", "RPBE single point of a molecule in our DFT code, with a search for lower electronic states, 2 runs (3 to 4 atoms): 13 to 31 s each on 8 vCPUs (AMD EPYC, Intel Xeon).", "HSE06-D3(BJ) single point of a molecule in our DFT code, with a search for lower electronic states, 2 runs (3 to 4 atoms): 20 to 40 s each on 8 vCPUs (Intel Xeon).", "ωB97M-V single point of a molecule in our DFT code, with a search for lower electronic states, 2 runs (3 to 4 atoms): 83 to 97 s each on 8 vCPUs (Intel Xeon).", "rev-vdW-DF2 single point in our DFT code, with a search for lower electronic states (112 atoms): 47 s on 16 vCPUs (AMD EPYC).", "RPBE single point in our DFT code, with a search for lower electronic states (112 atoms): 37 s on 16 vCPUs (AMD EPYC).", "HSE06-D3(BJ) single point in our DFT code, with a search for lower electronic states (112 atoms): 356 s on 16 vCPUs (Intel Xeon).", "ωB97M-V single point in our DFT code, with a search for lower electronic states (112 atoms): 2,297 s on 16 vCPUs (AMD EPYC 9755).", "rev-vdW-DF2 single points on 3 structures in our DFT code, with a search for lower electronic states (115 atoms): 186 s on 16 vCPUs (AMD EPYC).", "RPBE single points on 3 structures in our DFT code, with a search for lower electronic states (115 atoms): 152 s on 16 vCPUs (AMD EPYC).", "HSE06-D3(BJ) single points on 3 structures in our DFT code, with a search for lower electronic states (115 atoms): 43 s on one H100.", "ωB97M-V single points on 3 structures in our DFT code, with a search for lower electronic states (115 atoms): 113 s on one H100.", "r²SCAN+rVV10 force constants by finite differences in our DFT code, 4 runs (111 to 115 atoms): 278 to 1,742 s each on 16 vCPUs (AMD EPYC, Intel Xeon).", "r²SCAN+rVV10 force constants by finite differences in our DFT code, 2 runs (3 to 4 atoms): 78 to 87 s each on 8 vCPUs (AMD EPYC).", "single points of a molecule or a capped cluster in HSE06-D3(BJ), ωB97M-V, r²SCAN+rVV10, in a triple-zeta basis, in our DFT code, 6 runs (3 to 17 atoms): 8 to 24 s each on 8 vCPUs (AMD EPYC, Intel Xeon).", "CCSD(T) of a molecule or a capped cluster in a triple-zeta basis, with MP2 in a quadruple-zeta one, in our DFT code, 6 runs (3 to 17 atoms): 5 to 482 s each on 8 vCPUs (AMD EPYC, Intel Xeon)."]}